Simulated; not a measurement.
{"formula": "Nb4GeC2", "space_group": "Cmcm", "property": "electric field gradients and quadrupole couplings", "method": {"name": "r²SCAN", "program": "dft", "known_error": "In our tests on 74 crystals, 83 quadrupole couplings of various elements lay typically 10% from the measured ones, and within 25% four times in five, though small ones can be far off."}, "notes": ["The gradients are for atoms at rest. Vzz is the tensor's principal value of largest size. A coupling is the size of eQVzz/h, for the isotope's tabulated quadrupole moment Q (Stone, IAEA, INDC(NDS)-0833, 2021). A site's number counts its element's sites in the structure's order."], "caution": "Some of these results are doubtful; see the notes after them.", "values": {"sites": {"Nb1": {"Vzz_1e21_V_per_m2": 10.3, "asymmetry": 0.42, "Vzz_axis": "at 85° to its shortest bond (to C)", "isotope": "93Nb", "quadrupole_coupling_size_MHz": 79.6, "highest_NQR_line_MHz": 13.1}, "Nb2": {"Vzz_1e21_V_per_m2": 9.49, "asymmetry": 0.89, "Vzz_axis": "along b", "isotope": "93Nb", "quadrupole_coupling_size_MHz": 73.4, "highest_NQR_line_MHz": 11.4}, "Nb3": {"Vzz_1e21_V_per_m2": -8.17, "asymmetry": 0.39, "Vzz_axis": "towards a neighbouring C", "isotope": "93Nb", "quadrupole_coupling_size_MHz": 63.2, "highest_NQR_line_MHz": 10.4}, "Ge": {"Vzz_1e21_V_per_m2": -3.07, "asymmetry": 1.0, "isotope": "73Ge", "quadrupole_coupling_size_MHz": 14.5, "highest_NQR_line_MHz": 2.21}, "C": {"Vzz_1e21_V_per_m2": -0.78, "asymmetry": 0.01}}}, "structure": {"cell": {"a": 3.328, "b": 10.535, "c": 11.118}, "sites": [["Nb", "4a", 0, 0, 0], ["Nb", "4c", 0, 0.4214, 0.25], ["Nb", "8f", 0, 0.2645, 0.6081], ["Ge", "4c", 0, 0.107, 0.25], ["C", "8f", 0, 0.3633, 0.0621]], "relaxed_in": "r²SCAN", "starting_structure": "a calculated one from the Alexandria database"}, "ground_state": {"method": "r²SCAN", "program": "dft", "energy_above_hull_meV_per_atom": 52, "magnetic_order": "none"}, "notes_on_the_results": {"notes": ["By Löwdin's projections, Nb1's d orbitals hold 4.08 electrons, and dxy + dx²−y² − (dxz + dyz)/2 − dz² is −0.12, with z along the axis of Vzz; Nb2's d orbitals hold 4.22 electrons, and dxy + dx²−y² − (dxz + dyz)/2 − dz² is +0.05, with z along the axis of Vzz; Nb3's d orbitals hold 4.18 electrons, and dxy + dx²−y² − (dxz + dyz)/2 − dz² is −0.14, with z along the axis of Vzz. These counts move charge from anions to cations, so they compare only between sites with like neighbours, and to about 0.03 electron. A positive imbalance makes Vzz more positive, but uneven p orbitals, which aren't counted, often outweigh it.", "At Ge and C, a coarser mesh of k-points may change the gradient by up to a quarter, or by 0.04 × 10²¹ V/m² where it is small.", "Where the asymmetry is near 1, Vzz's sign and axis say little."]}, "run_times": {"this_property": ["r²SCAN single point with electric field gradients, 2 runs (14 atoms): 12 s (960 k-points) and 12 s (450 k-points) on 16 vCPUs.", "r²SCAN single point (14 atoms, 450 k-points): 14 s on 16 vCPUs (AMD EPYC).", "Together these used 10 vCPU-minutes."]}}